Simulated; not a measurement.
{"kind": "the pinning of a ferroelectric domain wall by a point defect", "material": "AlN", "phase": "wurtzite (P6₃mc), whose non-polar parent has flat hexagonal layers. That phase is assumed, and needn't be the stable one, nor switch in practice", "condition": "a bulk crystal strained across its polar axis, by +2% in both directions, with c relaxed, as in a film", "wall": "180° wall on (10-10), the zigzag inversion boundary IDB*", "defect": "Sc in place of Al, neutral", "site": "at (0.333, 0.667, 0) of the non-polar parent's cell", "method": "Plane-wave PAW DFT at 0 K, with no applied field and no zero-point energy, in our DFT code, whose builds are named with the runs below. The main method is r²SCAN+rVV10, on whose forces the structures were relaxed. The periodic cell has 216 sites and two walls, and is 25 Å long. Its vectors are held at the clean cell's, midway through a step. The defect repeats every 9.5 Å along the wall, one to 93 Å², and every energy is for that area. One wall was put at 4 places, 2.7 Å apart. At each, the defect began on its own site, wherever the switching had carried that, and its diffusion wasn't searched. Deep in a domain the defect lies 7.3 Å or more from either wall. Each time DFT relaxed it, the learned potential PET-MAD then relaxed 11 shaken copies, and DFT tried the lowest other forms that it found, and those from the wall's other places, if any. A wall's stated distance leaves out any slide or lean of under a fifth of a step. At its lowest place, the host's moves and any empty site count from a clean cell whose wall lies only about there, which can shift them by 0.1 Å or more. A climbing elastic band joins each place to the next. It began on the clean wall's path, and on another too where PET-MAD found a lower one from other orders of the moving rows. The wall was held flat, so that all the rows of atoms in one plane reverse together, and PET-MAD proposed the band's steps. A wall that moves row by row meets lower barriers. The values in r²SCAN, PBEsol, LDA and HSE06 are single points on the main method's structures, stretched to each one's own lattice, which tend to agree better than separate relaxations would. Our DFT code's energies are on a shifted 2×2×1 k-mesh, at a cutoff of 540 eV (510 in HSE06). Its search for lower electronic states was on for each of those points, which were closed shells, without spin.", "numerical_checks": "For 55 cases in AlN, GaN and ZnO, a cell of 1.5 or 2 times the area, with longer columns, changed 54 bindings by 0.012 eV on average (7% of their mean size, and 0.15 eV at most, though some under 0.04 eV rose by half or more), and one by 0.22 eV, or 46% (GaN's N vacancy with a charge of +3, which took another form in the wider cell). But the barrier through the defect, less the clean wall's, fell in 46 of the 47 that have one, on average by about 100% of its mean size, and in nine enough to change its sign. For three defects in PbTiO₃, at 2.25 times the area, those two changes were 27% and 87%. For six at HfO₂'s Pbca wall, at twice the area, they were 7% and 104%, and for a charged vacancy the second changed sign. At another of HfO₂'s (010) walls three bindings fell by 8 to 38%, most for a charged vacancy that had held the wall partway through a step. So barriers, and such bindings, hold only for the cell that is named. Other walls of fluorites, and the niobates, hadn't been compared so. In 16 cases VASP's bindings on the same structures differed by 4% on average. Three times as many shaken copies changed none of 15 defects in AlN, HfO₂ and PbTiO₃ by over 1 meV, but shakes can miss a lower form altogether. Only fluorites can have had such starts, and the method says if they did. ", "series": ["The 180° wall on (10-10), the zigzag inversion boundary IDB*, in AlN, a bulk crystal strained across its polar axis, by +2% in both directions, with c relaxed, as in a film, with a defect at (0.333, 0.667, 0) of the non-polar parent's cell, in a supercell of 216 sites, changing the defect", "The 180° wall on (10-10), the zigzag inversion boundary IDB*, in AlN, with Sc in place of Al, neutral, at (0.333, 0.667, 0) of the non-polar parent's cell, changing the biaxial strain"], "lab_check": "No measured barrier or binding energy was found, nor any directly measured wall energy, so those are unchecked. The main method met five of six marks on walls' structure and gap, which were set beforehand. At GaN's (10-10) wall one domain's Ga layers lie 7.5 pm along c from the other's N layers, against a measured 8 ± 1 (7% less), and the wall expands by 4.7 pm, against 0 ± 4, which is the miss (1.7% of the planes' spacing; Labat et al., doi:10.1021/acsnano.5b03857). That plane is lower than (11-20), as is seen. The gap there is unchanged within 0.4%, where luminescence suggests a fall of 0.55% (arXiv:1607.04036). That met its mark only barely, so small changes of a gap shouldn't be trusted. In GaN with 31% Sc, the steps between facing columns are 2% larger for the metals, and 15% smaller for N, than those imaged in a film that its authors modelled at that share (arXiv:2312.08645).", "frame": "The wall lies in the xy plane, with the domain A above it and B below, and a step moves it upwards, so that B grows. From the non-polar parent, A's cations are shifted against its anions towards +x, and B's towards −x, and at a 90° wall both towards +z as well. A row is a line of atoms along x.", "meanings": "The binding energy is how far the lowest of the wall's places lies below the defect deep in the domain that it prefers. It's about zero or negative for a defect that repels the wall. The highest climb is the largest rise from any place to a later one as the wall passes, where steps beyond those calculated are taken to have the clean barrier.", "binding_energy_eV": {"r²SCAN+rVV10": 0.132, "r²SCAN": 0.126, "PBEsol": 0.134, "LDA": 0.142, "HSE06": 0.133}, "energy_deep_in_B_less_that_deep_in_A_eV": {"r²SCAN+rVV10": 0.0, "r²SCAN": 0.0, "PBEsol": 0.0, "LDA": 0.0, "HSE06": 0.0}, "clean_wall's_barrier_eV": {"r²SCAN+rVV10": 2.525, "r²SCAN": 2.541, "PBEsol": 2.288, "LDA": 2.367, "HSE06": 2.491}, "barrier_of_the_step_through_the_defect_upwards_and_downwards_eV": {"r²SCAN+rVV10": [2.592, 2.429], "r²SCAN": [2.612, 2.455], "PBEsol": [2.328, 2.177], "LDA": [2.405, 2.244], "HSE06": [2.558, 2.401]}, "highest_climb_to_pass_the_defect_upwards_and_downwards_eV": {"r²SCAN+rVV10": [2.67, 2.658], "r²SCAN": [2.679, 2.668], "PBEsol": [2.434, 2.422], "LDA": [2.522, 2.51], "HSE06": [2.636, 2.624]}, "agreement": "The methods agree on the sign of the defect's binding energy to the wall, and span 11% of the largest value. The methods agree on the sign of the barrier of the step through the defect, as the mean of its two directions, less the clean wall's, and span 81% of the largest value. The methods agree on the sign of the highest climb to pass the defect, in the harder direction, less the clean wall's barrier, and span 11% of the largest value.", "as_the_wall_passes": {"states": ["defect deep in A", "wall 3.7 Å below the defect", "top of band 1", "wall 0.9 Å below the defect", "top of band 2", "wall 1.8 Å above the defect", "top of band 3", "wall 4.6 Å above the defect", "defect deep in B"], "energies_eV": {"r²SCAN+rVV10": [0.0, -0.009, 2.525, -0.132, 2.46, 0.031, 2.537, 0.003, 0.0], "r²SCAN": [0.0, -0.009, 2.54, -0.126, 2.486, 0.031, 2.553, 0.004, 0.0], "PBEsol": [0.0, -0.006, 2.283, -0.135, 2.194, 0.017, 2.299, 0.003, 0.0], "LDA": [0.0, -0.006, 2.366, -0.142, 2.263, 0.019, 2.379, 0.003, 0.0], "HSE06": [0.0, -0.007, 2.482, -0.133, 2.425, 0.024, 2.503, 0.003, 0.0]}}, "in_r²SCAN+rVV10": {"clean_wall_energy_mJ_per_m2": 232, "single_domain": {"lattice_Å": {"a": 3.166, "c": 4.914}, "tensile_stress_GPa": {"a": 9.0, "c": 0.0}, "change_of_polarisation_as_the_wall_passes_by_Berry_phases_µC_per_cm2": 251.0}, "deep_in_A": {"Sc in place of Al": {"distances_to_the_nearest_counter_ions_Å": [2.06, 2.06, 2.06, 2.09, 2.84], "Bader_charge": 1.9}, "furthest_move_of_a_host_atom": "N, by 0.19 Å"}, "deep_in_B": {"Sc in place of Al": {"distances_to_the_nearest_counter_ions_Å": [2.06, 2.06, 2.06, 2.09, 2.84], "Bader_charge": 1.9}, "furthest_move_of_a_host_atom": "N, by 0.18 Å"}, "at_the_lowest_of_the_wall's_places": {"Sc in place of Al": {"distances_to_the_nearest_counter_ions_Å": [2.05, 2.05, 2.06, 2.14, 2.7], "Bader_charge": 1.9}, "furthest_move_of_a_host_atom": "N, by 0.19 Å"}}, "from_the_last_filled_level_to_the_first_empty_one_on_the_k-mesh_deep_in_A_deep_in_B_and_at_the_lowest_place_eV": {"r²SCAN+rVV10": [5.15, 5.15, 4.9], "HSE06": [5.91, 5.91, 5.82], "with_the_walls_and_no_defect": {"r²SCAN+rVV10": 5.14, "HSE06": 5.9}}, "structure_in_r²SCAN+rVV10": {"about": "The atoms within 3.9 Å of the defect at the lowest of the wall's places, in Å from it.", "atoms": ["Sc 0.000 0.000 0.000", "N -0.403 1.732 1.019", "N -0.403 -1.732 1.019", "N 0.115 0.000 -2.059", "N 2.145 0.000 -0.010", "N -2.700 0.000 0.026", "Al 2.023 0.000 -1.918", "Al -2.280 -1.638 0.956", "Al -2.280 1.638 0.956", "Al 0.198 -3.196 0.040", "Al 0.198 3.197 0.040", "Al 2.664 -1.574 0.904", "Al 2.664 1.575 0.904", "Al 0.205 -1.612 2.792", "Al 0.205 1.613 2.792", "Al -0.449 1.604 -2.828", "Al -0.449 -1.604 -2.828", "Al -2.871 0.000 -1.904", "N 0.096 -3.161 -1.880", "N 0.096 3.161 -1.880", "N -0.354 0.001 3.668", "N 2.108 -1.585 2.749", "N 2.108 1.586 2.749", "N 2.127 -3.167 0.021", "N 2.127 3.168 0.020"]}, "run_times": ["r²SCAN+rVV10 relaxation of the unit cell in our DFT code, with starts or steps proposed by the learned potential PET-MAD, and its Berry phases, 2 runs (4 atoms): 26 to 32 s each on 8 vCPUs (AMD EPYC).", "r²SCAN+rVV10 relaxations and elastic bands of a clean wall in our DFT code, with starts or steps proposed by the learned potential PET-MAD (36 atoms): 250 s on 8 vCPUs (AMD EPYC).", "r²SCAN+rVV10 single points in our DFT code, with a search for lower electronic states (36 atoms): 34 s on 8 vCPUs (AMD EPYC).", "r²SCAN+rVV10 relaxations and elastic bands of the clean wall in the defect's cell, in our DFT code, with starts or steps proposed by the learned potential PET-MAD (216 atoms): 1,580 s on 16 vCPUs (AMD EPYC).", "r²SCAN+rVV10 relaxations of the defect with the wall at one place, in our DFT code, with starts or steps proposed by the learned potential PET-MAD, 6 runs (216 atoms): 125 to 360 s each on 16 vCPUs (AMD EPYC, Intel Xeon).", "r²SCAN+rVV10 relaxations in our DFT code, where the defect's forms at the wall's places differed, from each other's: 5 s on 16 vCPUs (AMD EPYC).", "r²SCAN+rVV10 elastic bands of one step of the wall, in our DFT code, with starts or steps proposed by the learned potential PET-MAD, 3 runs (216 atoms): 795 to 2,414 s each on 16 vCPUs (AMD EPYC, Intel Xeon).", "r²SCAN+rVV10 single points in our DFT code, with a search for lower electronic states, 2 runs (216 atoms): 282 to 1,962 s each on 16 vCPUs (AMD EPYC, Intel Xeon).", "r²SCAN relaxation of the unit cell in our DFT code, with starts or steps proposed by the learned potential PET-MAD, and its Berry phases, 2 runs (4 atoms): 22 to 35 s each on 8 vCPUs (AMD EPYC).", "r²SCAN single points in our DFT code, with a search for lower electronic states, 2 runs (216 atoms): 124 to 2,052 s each on 16 vCPUs (AMD EPYC, Intel Xeon).", "PBEsol relaxation of the unit cell in our DFT code, with starts or steps proposed by the learned potential PET-MAD, and its Berry phases, 2 runs (4 atoms): 20 to 24 s each on 8 vCPUs (AMD EPYC).", "PBEsol single points in our DFT code, with a search for lower electronic states, 2 runs (216 atoms): 152 to 584 s each on 16 vCPUs (AMD EPYC, Intel Xeon).", "LDA relaxation of the unit cell in our DFT code, with starts or steps proposed by the learned potential PET-MAD, and its Berry phases, 2 runs (4 atoms): 17 to 24 s each on 8 vCPUs (AMD EPYC).", "LDA single points in our DFT code, with a search for lower electronic states, 2 runs (216 atoms): 189 to 638 s each on 16 vCPUs (Intel Xeon).", "HSE06 relaxation of the unit cell in our DFT code, with starts or steps proposed by the learned potential PET-MAD, 2 runs (4 atoms): 19 to 27 s each on 8 vCPUs (AMD EPYC).", "HSE06 single points in our DFT code, with a search for lower electronic states, 2 runs (216 atoms): 5,883 to 6,101 s each on 16 vCPUs (Intel Xeon, Intel Xeon 6975P-C)."]}